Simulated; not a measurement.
{"formula": "Ca2Bi2O2Se3", "space_group": "C2/m", "property": "band gap", "method": {"name": "HSE06, without phonons or spin–orbit coupling, but for the values that name the coupling", "program": "dft", "known_error": "In our tests on 56 compounds of Tl, Pb or Bi, HSE06 without spin–orbit coupling missed the measured gap by 0.5 eV on average, and was usually too wide."}, "notes": ["HSE06's band edges were sought on its k-mesh, at points where the ground state's bands lie at or near their edges, and where its own levels pointed to a narrower gap. So a place that symmetry doesn't fix is usually taken from those bands, and is only rough.", "The change that spin–orbit coupling makes to the gap is from HSE06 made self-consistent with it.", "In our tests on 16 gaps under 4 eV, HSE06 with the coupling was 0.2 eV narrower than measured on average, and it can be 1 eV narrower in an ionic crystal.", "Coordinates of k are in the reciprocal axes of the conventional cell."], "structure": {"cell": {"a": 13.262, "b": 4.004, "c": 9.269, "beta": 122.46}, "sites": [["Ca", "4i", 0.1184, 0, 0.4036], ["Bi", "4i", 0.3062, 0, 0.8638], ["O", "4i", 0.3125, 0, 0.641], ["Se", "2a", 0, 0, 0], ["Se", "4i", 0.3776, 0, 0.2923]], "relaxed_in": "r²SCAN", "starting_structure": "a calculated one, made by putting other elements into a structure from the Materials Project or the Crystallography Open Database and relaxing it with the learned potential PET-OMat"}, "values": {"band_gap_eV": 1.24, "gap_type": "indirect", "valence_top_at": "zone-boundary point k = (1, 0, 0)", "conduction_bottom_at": "near k = (1, 0.33, 0)", "least_direct_gap_eV": 1.58, "least_direct_gap_at": "zone-boundary point k = (1, 0, 0)", "band_gap_with_spin_orbit_eV": 0.95, "least_direct_gap_with_spin_orbit_eV": 1.04}, "ground_state": {"method": "r²SCAN", "program": "dft", "energy_above_hull_meV_per_atom": 17, "band_gap_eV": 1.06, "band_gap_with_spin_orbit_eV": 0.79, "magnetic_order": "none"}, "run_times": {"this_property": ["HSE06 single point with band energies (9 atoms, 81 k-points, bands at 4 k-points): 31 s on 16 vCPUs (AMD EPYC).", "HSE06 single point (9 atoms, 24 k-points): 9 s on 16 vCPUs (AMD EPYC).", "HSE06+SOC single point (9 atoms, 24 k-points): 55 s on 16 vCPUs (AMD EPYC).", "Together these used 25 vCPU-minutes."]}}